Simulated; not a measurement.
{"formula": "CaY2Mg3", "space_group": "P4/mmm", "property": "plasma frequency and Fermi velocity", "method": {"name": "r²SCAN", "program": "The DFT code and BoltzTraP2 26.3.1", "known_error": "In our tests on 28 metals, its plasma frequencies missed the measured ones by 13% in the median and were mostly too high, most of all in the magnets Fe and FeSn, at 1.7 and 2.6 times the measured."}, "notes": ["BoltzTraP2 interpolated the bands from 767 irreducible k-points. The sums over the Fermi surface are at 300 K, without spin–orbit coupling. The plasma frequency is Drude's, unscreened. All electrons are taken to have one mean free path λ, which isn't calculated. Correlations that make electrons heavier are left out."], "values": {"plasma_frequency_eV": 3.41, "rms_fermi_velocity_1e5_m_per_s": 3.79, "resistivity_times_mean_free_path_1e-16_ohm_m2": 18.0, "lowest_plasma_frequency_eV": 3.13, "highest_plasma_frequency_eV": 3.54, "resistivity_times_mean_free_path_along_best_axis_1e-16_ohm_m2": 17.1, "resistivity_times_mean_free_path_along_worst_axis_1e-16_ohm_m2": 20.0}, "structure": {"cell": {"a": 3.852, "c": 11.681}, "sites": [["Ca", "1a", 0, 0, 0], ["Y", "2g", 0, 0, 0.3414], ["Mg", "1d", 0.5, 0.5, 0.5], ["Mg", "2h", 0.5, 0.5, 0.1788]], "relaxed_in": "r²SCAN", "starting_structure": "a calculated one from the Alexandria database"}, "ground_state": {"method": "r²SCAN", "program": "dft", "energy_above_hull_meV_per_atom": 7, "magnetic_order": "none"}, "notes_on_the_results": {"notes": ["The plasma frequency is 3.54 eV in the ab plane and 3.13 along c, with a root mean square of 3.41. On their own k-mesh, these sums have 0.89 states per eV and atom at the Fermi level.", "The resistivity times λ is 17.1 × 10⁻¹⁶ Ω m² in the ab plane and 20.0 along c, with a harmonic mean of 18.0."]}, "run_times": {"this_property": ["r²SCAN single point with band energies, 2 runs (6 atoms, 256 k-points): 13 s (bands at 56 k-points) and 13 s (bands at 126 k-points) on 4 vCPUs (AMD EPYC).", "r²SCAN single point with band energies, 5 runs (6 atoms, 256 k-points): from 6 s (bands at 300 k-points) to 10 s (bands at 767 k-points) on 16 vCPUs (AMD EPYC), summing to 41 s.", "BoltzTraP2, band interpolation and Boltzmann transport, 4 runs (6 atoms, 6 bands): from 4 s (56 irreducible k-points) to 6 s (767 irreducible k-points) on 4 vCPUs (AMD EPYC), summing to 19 s.", "Together these used 14 vCPU-minutes."]}}